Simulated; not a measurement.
{"formula": "NaAuSe2", "space_group": "P2_1/c", "property": "effective masses", "method": {"name": "r²SCAN without spin–orbit coupling or phonons, as the bare bands' conductivity masses, averaged over each edge's carriers at 300 K", "program": "The DFT code and BoltzTraP2 26.3.1", "known_error": "In our tests against HSE06 with spin–orbit coupling, r²SCAN's mean masses were 8% off for the electrons of 12 semiconductors and 13% off for the holes of nine, which were mostly too light."}, "notes": ["A carrier's mass is the harmonic mean over directions.", "The distance to the next band is the least at one k-point, among the states within 0.1 eV of the edge.", "Spin–orbit coupling on its heavy atoms can change the masses markedly.", "Coordinates of k are in the reciprocal axes of the conventional cell.", "The remaining notes are on the crystal's structure and ground state.", "The gap in r²SCAN is typically 20 to 30% too narrow, by our tests."], "caution": "The crystal's structure or ground state is in some doubt; see the notes after the results.", "values": {"electron_mass_mₑ": 1.1, "electron_masses_by_direction_mₑ": {"at 15° from the normal to the ab plane": 0.68, "along b": 1.4, "at 15° from a": 2.2}, "electron_density_of_states_mass_mₑ": 3.4, "effective_density_of_conduction_states_at_300_K_per_cm3": 1.6e+20, "conduction_bottom_at": "near k = (0.11, 0.04, −0.5)", "distance_to_the_next_conduction_band_eV": 0.0, "hole_mass_mₑ": 1.8, "hole_masses_by_direction_mₑ": {"along b": 1.1, "at 4° from [101]": 2.0, "at 2° from [10−1]": 4.0}, "hole_density_of_states_mass_mₑ": 2.1, "effective_density_of_valence_states_at_300_K_per_cm3": 7.8e+19, "valence_top_at": "Γ", "distance_to_the_next_valence_band_eV": 0.0}, "structure": {"cell": {"a": 7.006, "b": 8.467, "c": 6.78, "beta": 104.84}, "sites": [["Na", "4e", 0.23, 0.1317, 0.012], ["Au", "4e", 0.2831, 0.6311, 0.9937], ["Se", "4e", 0.0855, 0.6695, 0.253], ["Se", "4e", 0.4811, 0.0765, 0.7138]], "relaxed_in": "r²SCAN", "starting_structure": "a measured one from the Crystallography Open Database"}, "ground_state": {"method": "r²SCAN", "program": "dft", "energy_above_hull_meV_per_atom": 0, "magnetic_order": "none"}, "notes_on_the_results": {"notes": ["The remaining notes are on the crystal's structure and ground state.", "Learned potentials relaxed some other structures of this formula and put them higher, and DFT didn't calculate them, so one may still be lower."]}, "run_times": {"this_property": ["r²SCAN single point with band energies, 6 runs (16 atoms, 36 k-points): from 12 s (bands at 50 k-points) to 46 s (bands at 320 k-points) on 16 vCPUs (AMD EPYC), summing to 2.9 min.", "r²SCAN single point with band energies (16 atoms, 36 k-points, bands at 1 k-point): 16 s on 4 vCPUs (AMD EPYC).", "BoltzTraP2, band interpolation and Boltzmann transport (16 atoms, 6 bands, 828 irreducible k-points): 29 s on 4 vCPUs (AMD EPYC).", "Together these used 50 vCPU-minutes."]}}